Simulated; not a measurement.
{"film": "amorphous Ga–Zn oxide (Ga:Zn = 2:1)", "defect": "one added H", "method": "Plane-wave PAW DFT in VASP 6.6.1, with the potentials In_d, Ga_d_GW, Zn, O and H, at 450 eV, in a periodic amorphous cell of about 72 metal atoms, made self-consistent at the one k-point (¼, ¼, ¼). Each run begins with a rough one in PBEsol, which in a charged cell gives a BRMIX warning, as it starts from neutral atoms. Every run is a single point at a structure that r²SCAN relaxed in our DFT code, in a cell that a learned potential had quenched. A defect's structure is a minimum from a search about one site. It needn't be the lowest there, nor its charge the stable one. The cell has one defect for about 100 O, and a uniform background cancels any charge. Its O are matched to the perfect film's by the least movement, which also names any vacant site, and a distance from the defect is from the nearest of that site and its H. The O K edge is the absorption of X-rays by one O's 1s electron, in the dipole approximation, as the mean of three polarisations. The cell is made self-consistent, without spin, with a whole 1s electron or half of one taken from that O and from the cell, in the meta-GGA r²SCAN or LAK. With that density held, the empty levels are found at four special k-points. A line's energy is its level, plus the cost in total energy of the whole hole in the same functional, plus one constant for each method, which puts crystalline ZnO's highest peak at 537.6 eV, the median of seven published spectra, which span 1.1 eV. Lines are Gaussians, 1 eV wide at half height, and there are no vibrations or excitations of a second electron. Everything is for 528 to 548 eV. The edge is where the cross-section first reaches 0.25 Mb, the mean energy is weighted by it, and a peak is a maximum that stands out by 3% of the highest. An initial-state shift is the depth of r²SCAN's 1s level with no hole, less the mean in the perfect cell. For that, the levels of the half of the atoms that lie furthest from the defect are aligned with the perfect cell's. The O is the hydroxyl's, or at a vacancy the one within 4 Å whose level the vacancy changes most, up or down. It's compared with the O at the same site of the perfect film. A film's spectrum would be the mean over all its O. The initial-state shifts aren't corrected for the charged defect's periodic images or background. In, Ga and Zn count as bonded to O within 2.65, 2.35 and 2.5 Å, and to H within 2.45, 2.2 and 2.25, and H to O within 1.3.", "film's_making": "The film is modelled by 8 cubic, periodic and stoichiometric cells of 168 atoms, with no surface and no hydrogen of their own. A learned potential cooled each from a melt, at 10 K/ps from 1,900 to 700 K, at no pressure. r²SCAN relaxed the cells to zero pressure, though a cube keeps a shear stress of about 1 GPa, and aged them: it put a vacancy (neutral, and +2) or a proton at each O, or a hydride beside each metal atom, relaxed, undid that and relaxed again, and kept any form that was over 0.04 eV lower with no O–O or metal–metal bond. A wider search can still find lower ones. A sputtered or ALD film isn't made so, and its structure may differ.", "known_errors": "At three sites in r²SCAN with a whole hole, a 3×3×3 mesh in place of the four k-points changed the cross-section by 1% on average, and moved the edge and peaks by at most 0.1 eV, though a faint peak can come or go. No larger cell was tried, and no second code has repeated a spectrum.", "lab_check": "Six measured peaks of crystalline β-Ga₂O₃, In₂O₃ and Mg(OH)₂ were compared with our nearest ones. On the scale that we had fixed beforehand, from the highest peaks of ZnO and MgO, r²SCAN's with a whole hole were 1.0 eV off on average, or 30% of the peaks' spacing, which misses our bar of 15%. That matched different peaks of MgO, so after seeing the spectra we set the scale here on ZnO alone. On it the miss is 0.5 eV (15%) with a whole hole in either functional, which is no fresh test. Half a hole does as well on the oxides, but gives no separate first peak in the hydroxide. The heights weren't checked, and we found no measured spectrum of a film like these or of a defect.", "series": "O K edges: added H atoms in amorphous Ga–Zn oxide (Ga:Zn = 2:1)", "cell": {"name": "cell 7, site 112", "atoms_with_no_defect": "Ga48 Zn24 O96", "side_Å": 12.9, "film's_density_g/cm³": 5.08}, "charge": "+1", "hydrogen_is": "a hydroxyl", "atoms_within_4_Å_of_the_defect_or_described_below,_by_their_numbers_in_this_cell,_xyz_in_Å": "H 168: 0.00 0.00 0.00; O 167: 0.17 -0.95 0.12; O 100: -0.29 2.29 0.10; Ga 13: 0.75 -1.56 -1.58; Zn 55: -1.72 -1.74 0.75; Zn 48: 0.82 -1.14 2.16; O 96: -2.70 -0.41 -0.26; O 86: 0.21 -0.34 -2.84; O 139: 1.01 0.94 2.59; Ga 10: -0.04 2.35 1.95; Zn 61: -2.74 0.94 1.08; O 112: 2.51 -0.99 -1.59; O 125: -1.11 -1.39 2.60; Zn 50: 0.68 2.81 -1.54; O 92: -1.71 1.60 2.52; Ga 26: -1.08 0.82 -3.33; Ga 27: -1.81 3.02 -0.81; O 134: -1.14 2.43 -2.47; O 108: 2.09 1.94 -2.45; Zn 51: 2.09 0.18 -3.12; O 82: 2.98 -1.12 2.06; O 138: 0.20 -3.18 -2.19; O 162: 3.64 1.48 0.17; O 146: -2.00 -3.40 -0.14; O 160: 1.45 -3.18 1.87", "O": "atom 167", "is": "a hydroxyl's O", "neighbours_(and_how_many_O_each_metal_has)": "Ga at 1.89 Å (4 O), Zn at 2.15 Å (4 O), Zn at 2.15 Å (5 O); H at 0.977 Å", "from_the_defect_Å": 0.98, "in_the_perfect_film": "Ga at 1.79 Å (4 O), Zn at 1.89 Å (4 O), Zn at 1.98 Å (4 O)", "moved_from_there_Å": 0.65, "initial-state_shift_in_r²SCAN_eV": 1.22, "of_which_the_change_from_the_perfect_film_eV": 1.86, "absorption_in_the_perfect_film": {"cross-section_in_Mb_at_every_0.5_eV_from_528_eV": {"r²SCAN, whole hole": "0.00 0.00 0.00 0.00 0.00 0.00 0.02 0.06 0.15 0.33 0.57 0.81 0.91 0.87 0.82 0.92 1.04 1.03 0.90 0.76 0.71 0.68 0.65 0.64 0.54 0.46 0.47 0.46 0.40 0.37 0.38 0.39 0.34 0.30 0.32 0.37 0.40 0.42 0.40 0.39 0.39", "r²SCAN, half a hole": "0.00 0.00 0.00 0.00 0.00 0.01 0.04 0.09 0.17 0.28 0.42 0.61 0.77 0.79 0.80 0.91 1.10 1.19 1.05 0.96 0.92 0.86 0.89 0.83 0.71 0.67 0.64 0.56 0.51 0.51 0.53 0.48 0.39 0.37 0.40 0.43 0.45 0.45 0.43 0.42 0.41", "LAK, whole hole": "0.00 0.00 0.00 0.00 0.00 0.01 0.03 0.08 0.20 0.39 0.62 0.82 0.89 0.87 0.84 0.93 0.99 0.93 0.80 0.69 0.67 0.65 0.64 0.61 0.52 0.46 0.46 0.44 0.37 0.34 0.36 0.37 0.32 0.29 0.32 0.37 0.40 0.41 0.40 0.39 0.38"}, "peaks_in_eV_(and_Mb)": {"r²SCAN, whole hole": "534.0 (0.91), 536.1 (1.05)", "r²SCAN, half a hole": "536.4 (1.19), 546.1 (0.45)", "LAK, whole hole": "534.1 (0.90), 536.0 (0.99), 546.5 (0.41)"}, "edge_eV": {"r²SCAN, whole hole": 532.3, "r²SCAN, half a hole": 532.37, "LAK, whole hole": 532.16}, "mean_energy_eV": {"r²SCAN, whole hole": 538.74, "r²SCAN, half a hole": 539.1, "LAK, whole hole": 538.66}}, "absorption_with_the_defect": {"cross-section_in_Mb_at_every_0.5_eV_from_528_eV": {"r²SCAN, whole hole": "0.00 0.00 0.00 0.00 0.00 0.00 0.00 0.00 0.00 0.00 0.02 0.07 0.17 0.36 0.70 1.13 1.46 1.59 1.42 1.20 1.16 1.13 1.05 0.95 0.89 0.82 0.69 0.56 0.47 0.36 0.32 0.35 0.37 0.35 0.34 0.34 0.35 0.31 0.28 0.29 0.31", "r²SCAN, half a hole": "0.00 0.00 0.00 0.00 0.00 0.00 0.00 0.00 0.00 0.00 0.01 0.05 0.11 0.23 0.41 0.58 0.68 0.80 1.04 1.29 1.42 1.47 1.38 1.28 1.32 1.30 1.15 0.97 0.75 0.56 0.50 0.50 0.48 0.46 0.45 0.45 0.41 0.37 0.35 0.36 0.37", "LAK, whole hole": "0.00 0.00 0.00 0.00 0.00 0.00 0.00 0.00 0.00 0.00 0.03 0.10 0.20 0.40 0.75 1.22 1.52 1.54 1.34 1.13 1.07 1.06 0.99 0.91 0.85 0.78 0.67 0.54 0.46 0.36 0.31 0.34 0.37 0.36 0.34 0.34 0.34 0.31 0.29 0.29 0.30"}, "peaks_in_eV_(and_Mb)": {"r²SCAN, whole hole": "536.4 (1.59), 543.9 (0.37)", "r²SCAN, half a hole": "538.5 (1.47), 540.2 (1.33)", "LAK, whole hole": "536.3 (1.56), 544.1 (0.37)"}, "edge_eV": {"r²SCAN, whole hole": 534.25, "r²SCAN, half a hole": 534.56, "LAK, whole hole": 534.16}, "mean_energy_eV": {"r²SCAN, whole hole": 539.28, "r²SCAN, half a hole": 540.18, "LAK, whole hole": 539.22}}, "change_from_the_perfect_film_eV": {"edge": {"r²SCAN, whole hole": 1.95, "r²SCAN, half a hole": 2.19, "LAK, whole hole": 2.01}, "mean energy": {"r²SCAN, whole hole": 0.55, "r²SCAN, half a hole": 1.07, "LAK, whole hole": 0.56}}, "run_times": ["r²SCAN ground state, with core levels and field gradients, in VASP, 2 runs (168 to 169 atoms): 353 to 568 s each on 16 vCPUs (AMD EPYC).", "r²SCAN single point with a core hole, and its absorption at that density, in VASP, 2 runs (168 to 169 atoms): 1,546 to 2,805 s each on 16 vCPUs (AMD EPYC).", "r²SCAN single point with half a core hole, and its absorption at that density, in VASP, 2 runs (168 to 169 atoms): 1,555 to 1,606 s each on 16 vCPUs (AMD EPYC, Intel Xeon).", "LAK single point with a core hole, and its absorption at that density, in VASP, 2 runs (168 to 169 atoms): 1,748 to 1,756 s each on 16 vCPUs (AMD EPYC).", "LAK ground state, with core levels and field gradients, in VASP, 2 runs (168 to 169 atoms): 659 to 879 s each on 16 vCPUs (AMD EPYC, Intel Xeon)."]}